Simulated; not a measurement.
{"step": "CH3CHOH* → CH2CHOH* + H*", "face": "Ni(111)", "about": "Part of a network of reactions for the thermal atomic layer deposition of Ni on itself. The slab was cut from the crystal at rev-vdW-DF2's lattice (a = 3.497 Å), and is 6.1 Å thick, with its lowest 50% of atoms held. It's a magnet in rev-vdW-DF2, with up to 0.7 μB on an atom, and the learned potentials that proposed its structures take no spin. In rev-vdW-DF2's tests of this slab with Cl, CO and an adatom, a finer k-mesh than the energies' moved an energy of adsorption by up to 0.01 eV (0.8%), a wider cell (where the site was the same) by 0.007 eV (0.4%), and more held layers by 0.01 eV (0.6%), where the percentages are of those energies' mean size. r²SCAN+rVV10 makes the clean slab a stronger magnet than rev-vdW-DF2 does (0.81 μB an atom against 0.65), and can stand apart on it: counted from CH₄ and H₂, it puts a C atom 0.48 eV higher, against at most 0.13 on the pure metals without spin.", "method": "Plane-wave PAW DFT in our DFT code. rev-vdW-DF2 made the structures and vibrations, from starts that learned potentials proposed, and r²SCAN+rVV10, optB88-vdW and RPBE are single points on those structures. optB88-vdW is close kin to rev-vdW-DF2, so their agreement shows little, and RPBE has no dispersion, so it binds large fragments too weakly. A star marks what is adsorbed. Each fragment is alone in its cell on a clean face, where a film that grows is crowded and rough. Energies are electronic, with no zero-point energy unless they say so. The slab is Ni64, with its lowest 32 atoms held, in a cell of 0.85 nm² by 22.5 Å, with a dipole correction. Its k-mesh is 2×2 shifted for structures and 3×3 shifted for energies, which are extrapolated from a Gaussian smearing of 0.2 eV. Each energy had a search for lower electronic states. rev-vdW-DF2's also tested for a magnet, and the other methods have spin only where it found one. Wavenumbers are with the slab held still, so by the reduced mass the stretch of a bond to one of its atoms is too low, by up to about half where that atom is much the lighter. Reactants and products are each at their lowest found, and apart, from runs that aren't among those timed here. Atoms count as bonded within 1.22 times the sum of their covalent radii plus 0.1 Å, and hollows of different stacking aren't told apart.", "search": "The learned potential PET-MAD began 18 scans and 40 guesses with the bonds half made, and refined the lowest, which it also tried at 24 other places. Another learned potential climbed from 32 copies of the lowest tops. DFT tried 1 of the lowest paths, and a lower one may exist. Moves between sites and conformers are taken to be faster than the step. One calculator jumped between all these structures, which is the likely cause of any warning on its trajectory's energy.", "known_errors": ["Against 15 barriers of small molecules on Ru, Rh, Ir and NiAl, derived from measurements (three are those of functionals that match molecular beams, one of them RPBE), the mean absolute error was 0.41 eV (46% of the mean size) in rev-vdW-DF2, 0.50 (55%) in r²SCAN+rVV10, 0.35 (39%) in optB88-vdW and 0.16 (18%) in RPBE. On average rev-vdW-DF2 put the 7 from the gas 0.56 eV (77%) too low, the 5 splittings on the surface 0.29 eV (31%) too low and the 3 recombinations 0.28 eV (22%) too high. In rev-vdW-DF2, 29 differences between them of over 0.2 eV (0.87 on average) were 58% off, and 86% had the right sign. So rev-vdW-DF2 missed our pass mark (0.2 eV and 25%, with differences under 50% off and 85% right in sign). RPBE met it. Trends between faces are barely tested. No measured case had a halogen, a precursor or a large ligand, or was on Mo or a silicide.", "A random 162 steps were searched again on PET-MAD alone, about three times as hard and from another seed. In rev-vdW-DF2 its top was over 0.1 eV lower (about 14% of a typical barrier) in 24, and that much higher in 11. Only 10 of the lower ones were converged saddles that lead to the products, and those were at most 0.5 eV lower.", "As a test of the program alone, VASP made r²SCAN+rVV10 single points on the same structures for 1099 steps of smaller fragments without spin. Its barriers differed from our DFT code's by a mean 0.004 eV (0.6% of their mean size), and by at most 0.03."], "outcome": "The top is a saddle that was converged on DFT's forces, with a negative curvature along its mode. DFT relaxations from its two sides gave the structures before and after it. Those could stop at 0.05 eV/Å, so either may be a shelf and no true minimum.", "top_above_the_reactants_eV": {"rev-vdW-DF2": 0.48, "r²SCAN+rVV10": 0.49, "optB88-vdW": 0.63, "RPBE": 0.72, "range": "0.24 eV, 41% of their mean size (0.15 eV without RPBE)"}, "reaction_energy_eV": {"rev-vdW-DF2": -0.29, "r²SCAN+rVV10": -0.29, "optB88-vdW": -0.14, "RPBE": -0.07, "range": "0.22 eV, 111% of their mean size (0.15 eV without RPBE)", "signs": "agree"}, "rates": {"about": "By transition-state theory, at kT/h over the highest in free energy of the top and the two sides, with no tunnelling, diffusion or count of equivalent paths. Where two fragments meet, a constant is per site, and is to be multiplied by both coverages. The adsorbate's atoms vibrate harmonically on a rigid slab, with imaginary modes and those under 50 cm⁻¹ raised to that, which understates the entropy of what is loosely bound.", "°C": [200, 300, 400], "forward": {"rev-vdW-DF2_zero_point_change_to_the_top_eV": -0.19, "rev-vdW-DF2_prefactor_over_the_top_at_300_°C_per_s": "4.3e+12", "log10_rate_constant_per_s": {"rev-vdW-DF2": [9.4, 10.0, 10.5], "r²SCAN+rVV10": [9.3, 10.0, 10.4], "optB88-vdW": [7.8, 8.7, 9.3], "RPBE": [6.9, 8.0, 8.7], "range": [2.5, 2.0, 1.8], "range_without_RPBE": [1.6, 1.3, 1.2]}}, "backward": {"rev-vdW-DF2_zero_point_change_to_the_top_eV": -0.02, "rev-vdW-DF2_prefactor_over_the_top_at_300_°C_per_s": "8.8e+12", "log10_rate_constant_per_s": {"rev-vdW-DF2": [4.9, 6.3, 7.4], "r²SCAN+rVV10": [4.8, 6.3, 7.3], "optB88-vdW": [4.9, 6.3, 7.4], "RPBE": [4.6, 6.1, 7.2], "range": [0.3, 0.2, 0.2], "range_without_RPBE": [0.1, 0.0, 0.1]}}}, "in_rev-vdW-DF2": {"apart": {"CH3CHOH*": "C to 1 Ni; O to 1 Ni", "CH2CHOH*": "C to 3 Ni; C to 1 Ni", "H*": "H to 3 Ni"}, "along_the_path": {"before": {"eV_against_the_top_on_the_structures_mesh": -0.44, "parting_C1–H2_Å": 1.1, "bonded": "C to 1 Ni; O to 1 Ni"}, "top": {"eV_against_the_top_on_the_structures_mesh": 0.0, "parting_C1–H2_Å": 1.46, "bonded": "C to 1 Ni; H to 1 Ni; C to 2 Ni; O to 1 Ni"}, "after": {"eV_against_the_top_on_the_structures_mesh": -0.61, "parting_C1–H2_Å": 3.03, "bonded": "C to 1 Ni (×2); H to 3 Ni"}}, "at_the_top": {"bonds_to_the_slab_Å": {"C1–Ni(s)": [2.06], "H2–Ni(s)": [1.58], "C5–Ni(s)": [2.11, 2.12], "O7–Ni(s)": [2.15]}, "own_bonds_Å": {"C1–H3": 1.09, "C1–H4": 1.1, "C1–C5": 1.47, "C5–H6": 1.11, "C5–O7": 1.44, "O7–H8": 0.99}, "bader_charge_e": -0.19, "bader_charges_e": {"C1": -0.1, "H2": -0.04, "H3": 0.06, "H4": 0.07, "C5": 0.23, "H6": 0.07, "O7": -1.03, "H8": 0.56}, "work_function_eV": {"clean": 5.33, "with_it": 4.4}, "d_band_centre_of_the_bonded_atoms_when_clean_eV": -1.46, "moment_of_the_cell_μB": {"clean": 41.45, "with_it": 40.55}, "largest_move_of_a_slab_atom_Å": 0.19, "wavenumbers_cm-1": "879i 110 115 135 208 312 329 412 473 507 796 851 942 1047 1095 1098 1179 1292 1391 1600 2794 2992 3071 3430", "structure_Å": "C1 0.00 0.00 2.24; H2 -0.35 -1.05 1.29; H3 0.93 -0.45 2.61; H4 -0.87 -0.19 2.88; C5 0.13 1.39 1.81; H6 1.07 1.91 2.11; O7 -1.04 2.16 2.15; H8 -0.79 3.11 2.16; Ni(s) -0.17 0.08 0.19; Ni(s) 1.05 2.21 0.08; Ni(s) -1.48 2.25 0.04"}}, "run_times": ["a search for a fragment's poses with the learned potential PET-MAD (72 atoms): 397 s on 16 vCPUs (AMD EPYC).", "a search for a step's saddles with the learned potential PET-MAD (72 atoms): 1,296 s on 16 vCPUs (Intel Xeon).", "rev-vdW-DF2 search for a saddle and its ends in our DFT code, with the learned potential PET-MAD choosing the steps (72 atoms): 1,600 s on 16 vCPUs (Intel Xeon).", "rev-vdW-DF2 relaxation of a slab in our DFT code (64 atoms): 78 s on 16 vCPUs (AMD EPYC).", "rev-vdW-DF2 single point on a slab in our DFT code, with a search for lower electronic states, 3 runs (64 to 72 atoms): 144 to 168 s each on 16 vCPUs (AMD EPYC, Intel Xeon).", "r²SCAN+rVV10 single point on a slab in our DFT code, with a search for lower electronic states, 2 runs (64 to 72 atoms): 543 to 550 s each on 16 vCPUs (AMD EPYC, Intel Xeon).", "optB88-vdW single point on a slab in our DFT code, with a search for lower electronic states, 2 runs (64 to 72 atoms): 138 to 158 s each on 16 vCPUs (AMD EPYC).", "RPBE single point on a slab in our DFT code, with a search for lower electronic states, 2 runs (64 to 72 atoms): 316 to 396 s each on 16 vCPUs (Intel Xeon).", "searches for saddles and their ends with a learned potential, and not DFT (72 atoms): 17 s on one shared H100.", "rev-vdW-DF2 force constants of an adsorbate by finite differences in our DFT code, 2 runs (72 atoms): 701 to 805 s each on 16 vCPUs (Intel Xeon)."]}